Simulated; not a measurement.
{"formula": "AgAuO2", "space_group": "P2_1/c", "property": "band gap under pressure", "method": {"name": "r²SCAN, from cells of slightly less and more volume with the shape and atoms relaxed, at 0 K", "program": "our DFT code", "known_error": "In our tests of r²SCAN on nine mostly stiff crystals without moments, the gap's dE/d ln V was on average 1.0 eV from the measured one and its dE/dP 7 meV per GPa, though a soft crystal's error per GPa can be many times that."}, "notes": ["The slopes leave out spin–orbit coupling, which can change them.", "The remaining notes are on the crystal's structure and ground state.", "r²SCAN puts Cu's and Ag's filled d levels too high, so such a compound's gap is typically 0.8 to 1.5 eV too narrow, and can close."], "caution": "Some of these results are doubtful; see the notes after them.", "structure": {"cell": {"a": 5.663, "b": 3.852, "c": 5.478, "beta": 104.6}, "sites": [["Ag", "2a", 0, 0, 0], ["Au", "2d", 0.5, 0, 0.5], ["O", "4e", 0.3021, 0.2062, 0.7202]], "relaxed_in": "r²SCAN", "starting_structure": "a calculated one from the Materials Project"}, "values": {"gap_slope_with_pressure_meV_per_GPa": -2.7, "gap_slope_with_log_volume_eV": 0.2, "least_direct_gap_slope_with_log_volume_eV": -0.48, "hydrostatic_bulk_modulus_GPa": 73.1}, "ground_state": {"method": "r²SCAN", "program": "our DFT code", "energy_above_hull_meV_per_atom": 0, "band_gap_eV": 0.8, "band_gap_with_spin_orbit_eV": 0.83, "magnetic_order": "none"}, "notes_on_the_results": {"notes": ["With 2% less and more volume (steps of 0.02 in ln V), and the shape and atoms relaxed, the pressure changes by +1.53 and −1.39 GPa, which is a bulk modulus of 73.1 GPa. Each 1% of volume changes a by −0.08%, b by 0.94% and c by 0.06%, and the angles too.", "The r²SCAN gap changes by −5 meV when squeezed and by +3 meV when stretched, so dE/d ln V is 0.20 eV and dE/dP is −2.7 meV per GPa.", "The least direct gap changes by +10 meV when squeezed and by −9 meV when stretched, so its dE/d ln V is −0.48 eV and its dE/dP is 6.6 meV per GPa.", "A slope of under 1 eV in the volume is within the method's error, so even its sign is unsure.", "The remaining notes are on the crystal's structure and ground state.", "Only estimates put some other structures of this formula higher, so one may still be lower. They rest partly on a stored DFT result in VASP's r²SCAN, shifted by a fit to the scale of our DFT code's r²SCAN, and partly on a structure that a learned potential relaxed, and DFT didn't."]}, "run_times": {"this_property": ["Our DFT code, r²SCAN relaxation in a fixed cell, 7 runs (8 atoms, 336 k-points): from 6 s (1 step) to 19 s (4 steps) on 16 vCPUs (AMD EPYC), summing to 81 s.", "Our DFT code, r²SCAN single point with band energies, 3 runs (8 atoms, 210 k-points): from 12 s (bands at 78 k-points) to 12 s (bands at 87 k-points) on 4 vCPUs (AMD EPYC), summing to 36 s.", "Together these used 24 vCPU-minutes."]}}